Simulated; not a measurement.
{"material": "amorphous Ti₀.₆Sr₀.₄O₁.₆ on GaN", "family": "amorphous insulators on GaN and silicon carbide", "design": {"channel": "GaN", "host": "Ti", "guest": "Sr", "share": 0.4, "nitrogen": 0}, "what": "one cell of amorphous Ti₀.₆Sr₀.₄O₁.₆", "formula": "Sr16Ti24O64", "method": "Quenched from the melt with the learned potential PET-MAD, which also gave the vibrations, and relaxed with its cell in r²SCAN (our DFT code). The gap with vibrations is from one snapshot, so its difference from the gap at rest is noisy. A gap is at Γ. It passes over one filled level for every 20 anions, and up to as many empty ones that are spread over fewer than ten atoms. The optical permittivity is from r²SCAN in VASP.", "check_against_measurements": {"summary": "Barriers for holes were compared with 18 photoemission values from three groups, mostly of simple oxides on GaN. A change of insulator within one group's values was 0.63 eV off, against 1.03 eV for predicting no change, but among the metal oxides alone it was hardly better than predicting no change. Barriers for electrons failed the same check (1.6 eV off, no better than no change), and oxynitrides, the interface's own dipole and the other properties are unchecked.", "properties": {"barrier for holes": {"bar": "missed, with an error in a change of 0.63 eV, where 0.5 was allowed and predicting no change gives 1.03", "least_change_taken_as_resolved": "0.65 eV"}}, "failed": {"barrier for electrons": "an error in a change of 1.63 eV, against a bar of 0.50 and 1.60 for predicting no change"}}, "known_limit": "Against 12 measured cases on GaN and SiC, ten of this method's conduction edges were within about 0.8 eV, as often high as low. MgO's was about 3 eV too low, and that of an oxide of Al and Ti 1.5 eV too high. So a change in the barrier for electrons between insulators was no better than predicting none.", "caveats": ["By our own rule, a cell is partly crystallised if its cations' strongest Bragg peak is over half a perfect crystal's. Glassy ones have 0.15 to 0.4 of it, and some lie between.", "The hybrid's gaps of these glasses can miss those of real films by about 2 eV either way. Silica's is 9.9 eV against a measured 8.9 (Afanas'ev and Stesmans, 2000), and MgO's barriers on GaN are 2.3 eV for holes and 0.1 for electrons, against a measured 1.2 and 2.8 (Supardan and colleagues, 2019)."], "quench_ps": 13.8, "partly_crystallised": false, "density_g_cm3": 3.802, "optical_permittivity_zz": 3.729, "gap_ev": {"r2scan": 3.697, "hse06": 4.926, "dielectric_dependent_pbe0": 5.876, "dielectric_dependent_pbe0_with_vibrations": 5.959}, "cations": {"Sr": {"anions_around": 6.812, "median_bond_angstrom": 2.62}, "Ti": {"anions_around": 5.0, "median_bond_angstrom": 1.886}}, "largest_force_left_ev_angstrom": 0.052, "structure_from_learned_potential": {"lattice_angstrom": [[11.591, 0.0, 0.0], [0.0, 11.591, 0.0], [0.0, 0.0, 11.591]], "sites_fractional": [["Sr", 0.6164, 0.8576, 0.4617], ["O", 0.8303, 0.7178, 0.51], ["O", 0.265, 0.6018, 0.8684], ["Sr", 0.7414, 0.0272, 0.7353], ["Ti", 0.0533, 0.5508, 0.2641], ["O", 0.7448, 0.8157, 0.3029], ["O", 0.5504, 0.3096, 0.4633], ["Ti", 0.3757, 0.2356, 0.956], ["O", 0.5697, 0.5714, 0.4684], ["O", 0.6947, 0.1303, 0.9135], ["O", 0.9112, 0.6077, 0.324], ["Ti", 0.0857, 0.2546, 0.856], ["O", 0.5436, 0.7772, 0.1284], ["O", 0.7336, 0.8981, 0.0552], ["Ti", 0.3428, 0.7018, 0.7903], ["Sr", 0.2035, 0.7954, 0.4982], ["Ti", 0.9347, 0.507, 0.7977], ["O", 0.8726, 0.2168, 0.2661], ["Sr", 0.7451, 0.1824, 0.4377], ["Ti", 0.1061, 0.1654, 0.5672], ["O", 0.9666, 0.6269, 0.6954], ["Sr", 0.8351, 0.0759, 0.0897], ["Ti", 0.0067, 0.2386, 0.3369], ["O", 0.3973, 0.9676, 0.4837], ["O", 0.0683, 0.2861, 0.0193], ["O", 0.1758, 0.0278, 0.5711], ["O", 0.4716, 0.2596, 0.1136], ["Ti", 0.0916, 0.8584, 0.1573], ["O", 0.4814, 0.4963, 0.6877], ["O", 0.996, 0.8523, 0.4219], ["O", 0.3552, 0.6683, 0.3954], ["O", 0.8458, 0.5546, 0.9168], ["Ti", 0.3414, 0.2998, 0.4486], ["Sr", 0.5364, 0.9596, 0.9932], ["O", 0.0499, 0.0031, 0.0974], ["Ti", 0.9522, 0.9784, 0.5252], ["O", 0.575, 0.0788, 0.5996], ["O", 0.9545, 0.7771, 0.1909], ["Ti", 0.1298, 0.1501, 0.0708], ["Sr", 0.2473, 0.4468, 0.7142], ["O", 0.1252, 0.5834, 0.4255], ["Sr", 0.8177, 0.426, 0.1962], ["Ti", 0.4514, 0.4027, 0.1847], ["Ti", 0.5879, 0.7779, 0.7528], ["Ti", 0.9023, 0.6595, 0.0325], ["O", 0.8616, 0.4218, 0.69], ["Sr", 0.3608, 0.0176, 0.7049], ["O", 0.4263, 0.9968, 0.1808], ["O", 0.1334, 0.2578, 0.6928], ["Ti", 0.8966, 0.2611, 0.6662], ["Ti", 0.4493, 0.5882, 0.5739], ["Sr", 0.6031, 0.5311, 0.9681], ["Ti", 0.6245, 0.2374, 0.0017], ["O", 0.1909, 0.2532, 0.4466], ["O", 0.5187, 0.3194, 0.9054], ["O", 0.1914, 0.8577, 0.278], ["O", 0.933, 0.2394, 0.8215], ["O", 0.4133, 0.5032, 0.0808], ["O", 0.1075, 0.187, 0.2301], ["O", 0.5863, 0.0619, 0.3591], ["O", 0.7626, 0.4076, 0.406], ["O", 0.9764, 0.872, 0.6574], ["O", 0.6324, 0.1217, 0.1304], ["O", 0.3811, 0.21, 0.5746], ["O", 0.7479, 0.7859, 0.7373], ["O", 0.7173, 0.3507, 0.035], ["O", 0.8018, 0.9786, 0.5148], ["Ti", 0.8781, 0.751, 0.6532], ["O", 0.9642, 0.2863, 0.513], ["O", 0.0211, 0.405, 0.3], ["Ti", 0.2717, 0.5438, 0.3777], ["Ti", 0.693, 0.7866, 0.149], ["O", 0.963, 0.1025, 0.6386], ["O", 0.2803, 0.1648, 0.073], ["O", 0.0013, 0.5536, 0.1087], ["O", 0.5184, 0.7402, 0.618], ["O", 0.0678, 0.4416, 0.8368], ["O", 0.2656, 0.3185, 0.8838], ["O", 0.5017, 0.6963, 0.8575], ["O", 0.1229, 0.1085, 0.9001], ["O", 0.5562, 0.9215, 0.7828], ["O", 0.4173, 0.1113, 0.8822], ["Sr", 0.5555, 0.2889, 0.691], ["Ti", 0.6141, 0.4372, 0.4014], ["O", 0.3066, 0.6526, 0.6397], ["O", 0.9509, 0.767, 0.944], ["O", 0.1799, 0.7969, 0.052], ["O", 0.7529, 0.6459, 0.0995], ["Sr", 0.2316, 0.0522, 0.3369], ["O", 0.3327, 0.4564, 0.5113], ["Sr", 0.0964, 0.8944, 0.8701], ["Sr", 0.3455, 0.7433, 0.1787], ["Ti", 0.4792, 0.0974, 0.4805], ["Sr", 0.1885, 0.4804, 0.0186], ["O", 0.3985, 0.1823, 0.3452], ["O", 0.209, 0.5686, 0.2232], ["O", 0.753, 0.221, 0.6469], ["O", 0.5934, 0.4461, 0.2405], ["Sr", 0.9262, 0.5001, 0.5035], ["O", 0.0172, 0.0916, 0.4215], ["O", 0.2827, 0.8434, 0.7917], ["Ti", 0.8891, 0.763, 0.3477], ["Ti", 0.5033, 0.1145, 0.226], ["O", 0.3484, 0.4059, 0.3054]]}, "structure_after_r2scan": {"lattice_angstrom": [[11.679, -0.099, -0.194], [-0.099, 11.535, 0.085], [-0.194, 0.085, 11.593]], "sites_fractional": [["Sr", 0.6219, 0.8543, 0.4582], ["O", 0.833, 0.7152, 0.508], ["O", 0.2686, 0.5984, 0.8684], ["Sr", 0.7435, 0.0292, 0.7372], ["Ti", 0.0544, 0.5552, 0.2632], ["O", 0.7412, 0.8082, 0.2988], ["O", 0.5556, 0.3148, 0.4624], ["Ti", 0.371, 0.2303, 0.9611], ["O", 0.5691, 0.576, 0.4678], ["O", 0.6895, 0.1303, 0.9133], ["O", 0.9145, 0.6083, 0.3226], ["Ti", 0.0846, 0.253, 0.8579], ["O", 0.5412, 0.7672, 0.1226], ["O", 0.73, 0.893, 0.0527], ["Ti", 0.3452, 0.701, 0.7912], ["Sr", 0.2049, 0.7959, 0.501], ["Ti", 0.9386, 0.5051, 0.7954], ["O", 0.8694, 0.2183, 0.2658], ["Sr", 0.7438, 0.1883, 0.4347], ["Ti", 0.1086, 0.1643, 0.5689], ["O", 0.9707, 0.6274, 0.6953], ["Sr", 0.8304, 0.0727, 0.0944], ["Ti", 0.0046, 0.2415, 0.3377], ["O", 0.3942, 0.969, 0.4837], ["O", 0.0679, 0.2888, 0.0181], ["O", 0.1811, 0.0302, 0.5788], ["O", 0.4726, 0.2543, 0.115], ["Ti", 0.0865, 0.8614, 0.1598], ["O", 0.4923, 0.4972, 0.6896], ["O", 0.9936, 0.8552, 0.419], ["O", 0.3555, 0.6742, 0.3986], ["O", 0.8516, 0.5535, 0.9114], ["Ti", 0.3448, 0.3014, 0.4489], ["Sr", 0.5339, 0.9531, 0.9926], ["O", 0.0435, 0.0075, 0.1059], ["Ti", 0.9496, 0.9786, 0.5225], ["O", 0.576, 0.0798, 0.6026], ["O", 0.9491, 0.7796, 0.189], ["Ti", 0.1267, 0.1534, 0.076], ["Sr", 0.2516, 0.4435, 0.7158], ["O", 0.1295, 0.5864, 0.4254], ["Sr", 0.8157, 0.4309, 0.1946], ["Ti", 0.4463, 0.3949, 0.1883], ["Ti", 0.5914, 0.778, 0.7522], ["Ti", 0.8999, 0.6614, 0.0254], ["O", 0.8671, 0.4192, 0.6852], ["Sr", 0.3708, 0.0157, 0.7049], ["O", 0.4232, 0.9862, 0.1845], ["O", 0.1262, 0.2613, 0.6936], ["Ti", 0.9033, 0.2591, 0.6625], ["Ti", 0.4539, 0.5888, 0.5749], ["Sr", 0.586, 0.5254, 0.9696], ["Ti", 0.6197, 0.2331, 0.002], ["O", 0.1951, 0.2537, 0.4505], ["O", 0.5123, 0.3128, 0.9042], ["O", 0.1864, 0.8617, 0.2834], ["O", 0.9331, 0.2311, 0.8192], ["O", 0.4052, 0.4876, 0.0772], ["O", 0.1038, 0.193, 0.2327], ["O", 0.5843, 0.0618, 0.361], ["O", 0.7634, 0.416, 0.4038], ["O", 0.9783, 0.8699, 0.6534], ["O", 0.6255, 0.1119, 0.1293], ["O", 0.3896, 0.2118, 0.5752], ["O", 0.7494, 0.7886, 0.7311], ["O", 0.7111, 0.3492, 0.0363], ["O", 0.8, 0.9798, 0.5085], ["Ti", 0.8785, 0.7494, 0.6523], ["O", 0.9643, 0.2863, 0.5078], ["O", 0.0205, 0.4081, 0.2993], ["Ti", 0.2732, 0.5476, 0.3778], ["Ti", 0.6908, 0.7773, 0.1441], ["O", 0.966, 0.0993, 0.6355], ["O", 0.2771, 0.1681, 0.0839], ["O", 0.0003, 0.5594, 0.1077], ["O", 0.522, 0.7445, 0.6154], ["O", 0.071, 0.4405, 0.8356], ["O", 0.2624, 0.3147, 0.8864], ["O", 0.504, 0.6957, 0.8555], ["O", 0.1201, 0.1077, 0.9082], ["O", 0.5605, 0.9209, 0.784], ["O", 0.4061, 0.1013, 0.8942], ["Sr", 0.567, 0.2915, 0.6887], ["Ti", 0.616, 0.4444, 0.3997], ["O", 0.3131, 0.6509, 0.641], ["O", 0.95, 0.7725, 0.9401], ["O", 0.177, 0.8064, 0.0567], ["O", 0.751, 0.6402, 0.0902], ["Sr", 0.2278, 0.0571, 0.3406], ["O", 0.3373, 0.458, 0.5125], ["Sr", 0.1027, 0.895, 0.869], ["Sr", 0.3445, 0.7634, 0.1884], ["Ti", 0.4803, 0.0969, 0.4807], ["Sr", 0.1873, 0.4822, 0.0206], ["O", 0.4, 0.185, 0.3436], ["O", 0.209, 0.5745, 0.2236], ["O", 0.7593, 0.2189, 0.6412], ["O", 0.5883, 0.4478, 0.2388], ["Sr", 0.9327, 0.502, 0.5025], ["O", 0.021, 0.0925, 0.4226], ["O", 0.285, 0.8424, 0.7902], ["Ti", 0.8882, 0.7628, 0.3445], ["Ti", 0.4999, 0.1085, 0.2255], ["O", 0.3463, 0.4089, 0.3065]]}, "run_times": ["r²SCAN and HSE06 on the channel's crystal in our DFT code (4 atoms): 11 s on 16 vCPUs (Intel Xeon).", "melt, quench and vibrations of the glass with PET-MAD, 6 runs (104 atoms): 2,027 to 2,237 s each on 4 vCPUs (AMD EPYC).", "r²SCAN relaxation of the glass in our DFT code, 6 runs (104 atoms): 113 to 345 s each on 16 vCPUs (AMD EPYC).", "levels of the glass in our DFT code, once with HSE06 and twice with dielectric-dependent PBE0, 6 runs (104 atoms): 245 to 674 s each on 16 vCPUs (AMD EPYC, Intel Xeon).", "melt and quench of the insulator on the channel with PET-MAD, 10 runs (281 atoms): 1,000 to 1,819 s each on 16 vCPUs (AMD EPYC).", "r²SCAN relaxation of the stack in our DFT code, 10 runs (371 atoms): 382 to 2,041 s each on 16 vCPUs (AMD EPYC, Intel Xeon)."]}